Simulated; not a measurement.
{"formula": "Co3PaO6", "space_group": "P-1", "property": "refractive index and optical absorption", "method": {"name": "r²SCAN+U by independent particles, moved to HSE06's gap, without excitons, local fields, phonons or spin–orbit coupling", "program": "dft", "known_error": "We have no test on magnets, and in our tests on 54 other crystals with direct gaps over 1.2 eV, it missed the refractive index measured below the gap by 3% on average."}, "notes": ["In a magnet one shift for all transitions is crude, and those within an ion's own shell, which colour many such crystals, are missing. If p, d or f levels of Pa form a band edge, spin–orbit coupling mixes them, which can brighten a weak or forbidden transition, though not one that parity forbids, and can shrink the spread between polarisations. r²SCAN+U misplaces the f levels of Pa, so the transitions from or to them are unreliable.", "The onsets share the error of HSE06's gap. In our tests on 44 magnetic insulators of 3d metals, HSE06 missed the measured gap, mostly an edge of absorption, by 0.7 eV on average, and was usually too wide.", "Coordinates of k are in the reciprocal axes of the conventional cell.", "The remaining notes are on the crystal's structure and ground state.", "Few compounds of Pa have been made, so a missing competing phase is likelier than usual.", "In our tests on oxides, the gap in r²SCAN with a U missed measured ones by 0.5 eV on average, and was about as often too wide as too narrow.", "r²SCAN+U can choose the wrong magnetic order, or give one to a crystal that really has none."], "values": {"refractive_index_at_long_wavelengths": 2.02, "electronic_permittivity": 4.06, "refractive_index_at_589_nm": 2.13, "refractive_index_at_589_nm_by_polarisation": {"at 26° from a": 1.91, "at 50° from c": 2.18, "at 18° from b": 2.28}, "birefringence_at_long_wavelengths": 0.251, "birefringence_at_589_nm": 0.372, "abbe_number": null, "onset_of_direct_absorption_at_1_per_μm_eV": 2.63, "onset_above_band_gap_eV": 0.3, "onset_of_direct_absorption_at_10_per_μm_eV": 2.85, "direct_absorption_at_589_nm_per_μm": 0, "efficiency_of_an_ideal_solar_cell_0.5_μm_thick_by_direct_absorption_percent": 8.8}, "structure": {"cell": {"a": 5.648, "b": 6.055, "c": 6.014, "alpha": 59.47, "beta": 64.41, "gamma": 89.66}, "sites": [["Co", "1a", 0, 0, 0], ["Co", "1b", 0, 0, 0.5], ["Co", "1c", 0, 0.5, 0], ["Pa", "1h", 0.5, 0.5, 0.5], ["O", "2i", 0.1949, 0.1986, 0.5938], ["O", "2i", 0.2188, 0.7163, 0.5739], ["O", "2i", 0.2111, 0.2257, 0.0085]], "relaxed_in": "r²SCAN+U (U = 2.3 eV on Co)", "starting_structure": "a calculated one from the Alexandria database"}, "ground_state": {"method": "r²SCAN+U", "program": "dft", "energy_above_hull_meV_per_atom": 253, "magnetic_order": "ferrimagnetic"}, "notes_on_the_results": {"notes": ["Every transition is moved up by 1.12 eV, which makes the least direct gap 2.52 eV, as in HSE06. The band gap in HSE06 is 2.34 eV, and without a phonon or the flip of a spin nothing is absorbed between the two.", "The transition across r²SCAN+U's least direct gap, at the zone-boundary point k = (0, 0.5, 0), is forbidden or nearly so: its Kane energy 2|p|²/m is under 0.01 eV. The first transition at that point whose mean Kane energy is 1 eV or more lies 2.65 eV higher.", "Some polarisation reaches 1 per μm at 2.62 eV, and at 2.89 eV all of them do, a spread of 0.28 eV. The first polarisation lies at 13° from b and the last at 18° from a, 89° apart.", "Up to 10 eV, the mean ε₂, smoothed by 0.1 eV, has peaks of 1.6 at 3.0 eV, 0.98 at 3.6 eV, 1.5 at 4.1 eV and 4.5 at 6.7 eV.", "The mean index rises by 0.1693 from 656 to 486 nm, for an Abbe number of 6.7, which doesn't count, since the crystal absorbs at or near those wavelengths.", "Sunlight (AM1.5G) offers 8.4 mA/cm² above the band gap of 2.34 eV, of which a film 500 nm thick on a mirror, with no reflection at its front, absorbs 4.8 by direct transitions. With only the radiative loss of a perfect absorber with that gap, a film's efficiency would be 8.8%."]}, "run_times": {"this_property": ["HSE06 single point with band energies (10 atoms, 60 k-points, bands at 7 k-points, spin-polarised): 8.1 min on 16 vCPUs (AMD EPYC).", "r²SCAN+U single point with independent-particle optics, 2 runs (10 atoms, 252 k-points, spin-polarised): 2.2 min (1 k-point for the optics, 41 empty bands) and 11 min (60 empty bands, k·p interpolation between the k-points) on 16 vCPUs (Intel Xeon).", "Together these used 5.6 vCPU-hours."]}}